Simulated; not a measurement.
{"formula": "LiSnO(AsO4)", "space_group": "C2/c", "property": "band gap", "method": {"name": "HSE06, without phonons or spin–orbit coupling, but for the values that name the coupling", "program": "dft", "known_error": "In our tests on crystals other than halides to which it gave 4 to 6 eV, HSE06 missed 14 measured band gaps by 0.4 eV on average, nearly always too narrow, and 28 edges of absorption by as much, either way."}, "notes": ["The change that spin–orbit coupling makes to the gap is from HSE06 made self-consistent with it.", "Coordinates of k are in the reciprocal axes of the conventional cell."], "structure": {"cell": {"a": 7.62, "b": 8.255, "c": 7.337, "beta": 118.51}, "sites": [["Li", "4e", 0, 0.3098, 0.25], ["Sn", "4a", 0, 0, 0], ["As", "4e", 0, 0.6367, 0.25], ["O", "4e", 0, 0.0834, 0.25], ["O", "8f", 0.0039, 0.2496, 0.5612], ["O", "8f", 0.1879, 0.5002, 0.8483]], "relaxed_in": "r²SCAN", "starting_structure": "a calculated one from the Alexandria database"}, "values": {"band_gap_eV": 4.13, "gap_type": "indirect", "valence_top_at": "zone-boundary point k = (0.5, 0.5, 0)", "conduction_bottom_at": "Γ", "least_direct_gap_eV": 4.27, "least_direct_gap_at": "Γ", "band_gap_with_spin_orbit_eV": 4.14, "least_direct_gap_with_spin_orbit_eV": 4.27}, "ground_state": {"method": "r²SCAN", "program": "dft", "energy_above_hull_meV_per_atom": 13, "band_gap_eV": 2.95, "band_gap_with_spin_orbit_eV": 2.96, "magnetic_order": "none"}, "run_times": {"this_property": ["HSE06 single point with band energies, 2 runs (16 atoms): 16 s (3×3×3 k-mesh, bands at 1 k-point) and 21 s (45 k-points, bands at 5 k-points) on 16 vCPUs (Intel Xeon).", "HSE06+SOC single point with band energies (16 atoms, 3×3×3 k-mesh, bands at 1 k-point): 99 s on 16 vCPUs (Intel Xeon).", "Together these used 36 vCPU-minutes."]}}